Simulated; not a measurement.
{"formula": "CrFe6Ge", "space_group": "P4/mmm", "property": "surface energy and work function", "of": {"face": "(1 0 1)", "terminations": ["2 Fe, with 2 Fe at 0.83 Å and 2 Fe at 1.66 Å beneath it as cut", "CrGe, with 2 Fe at 0.83 Å beneath it as cut"]}, "method": {"name": "r²SCAN on a slab", "program": "dft", "known_error": "In our r²SCAN tests on four faces of Fe and Ni, work functions were 0.25 to 1.0 eV too low, and Fe's mean surface energy matched measurement; other magnets' are untested."}, "notes": ["The slab was started in the crystal's magnetic order, and no other was tried at the face.", "The surface stress is rough: in our test on one face of a metal, it went from 0.8 to 1.9 N/m with the mesh and the thickness.", "The moments are sizes, for each element's outermost atoms, however deep those lie. Each is within a sphere whose radius is about 0.4 of its atom's shortest bond, so a change in that bond at the face changes the value by that alone.", "The slab's two sides differ, so its energy and stress are their means, and any pair of numbers is in the order of the terminations.", "The slab is bare and stoichiometric. A learned potential (PET-OMat) chose its cut and starting positions, from which r²SCAN relaxed it, with its middle held. A reconstruction may have been missed, and no other thickness was tried.", "The remaining notes are on the crystal's structure and ground state.", "r²SCAN puts the magnetic metals Cr, Fe and Co too low in energy beside many of their compounds, so one that has been made can seem unstable, most of all where that element is among its competing phases.", "r²SCAN can give a metal moments that are too large, or that the real one lacks, and can choose the wrong order."], "structure": {"cell": {"a": 4.116, "c": 5.65}, "sites": [["Cr", "1a", 0, 0, 0], ["Fe", "1b", 0, 0, 0.5], ["Fe", "1c", 0.5, 0.5, 0], ["Fe", "4i", 0, 0.5, 0.2493], ["Ge", "1d", 0.5, 0.5, 0.5]], "relaxed_in": "r²SCAN", "starting_structure": "a calculated one from the Open Quantum Materials Database", "slab": {"atoms": 32, "thickness_A": 13.3, "surface_cell": {"a": 4.12, "b": 6.99, "gamma": 90.0}}}, "values": {"mean_surface_energy_J_per_m2": 2.19, "work_function_eV": [3.84, 4.18], "mean_tensile_surface_stress_averaged_over_directions_N_per_m": 1.7, "outer_atoms_move_out_from_slab_middle_A": [{"Fe": {"least": -0.14, "greatest": -0.03}}, {"Ge": -0.04, "Cr": 0.07}], "moment_within_spheres_of_topmost_atoms_μB": [{"Fe": 3.15, "Cr": 2.49}, {"Fe": 2.76, "Cr": 3.53}], "their_moment_within_spheres_in_the_crystal_μB": [{"Fe": 2.54, "Cr": 2.5}, {"Fe": 2.54, "Cr": 2.5}]}, "ground_state": {"method": "r²SCAN", "program": "dft", "energy_above_hull_meV_per_atom": 116, "magnetic_order": "ferrimagnetic"}, "notes_on_the_results": {"notes": ["The cut breaks 34.8 Fe–Fe (2.49 to 2.91 Å), 24.3 Cr–Fe (2.49 to 2.91 Å) and 24.3 Fe–Ge (2.50 to 2.91 Å) bonds per nm², for the two new faces together.", "Another cut of this face gives 2.16 J/m², as the mean of its two sides.", "Another cut of this face gives 2.17 J/m²."]}, "run_times": {"this_property": ["The learned potential PET-OMat, first guess at the structure, which DFT may not use (8 atoms): 8 s on 4 vCPUs (Intel Xeon).", "The learned potential PET-OMat, screening and relaxations of candidate slabs, 3 runs (at most 96 atoms): from 21 s (1 face) to 2.5 min (13 faces) on 16 vCPUs, summing to 3.7 min.", "r²SCAN relaxation in a fixed cell, 5 runs (spin-polarised, cell with vacuum): from 84 s (16 atoms, 81 k-points, 10 steps) to 4.4 min (32 atoms, 54 k-points, 5 steps) on 16 vCPUs, summing to 14 min.", "r²SCAN single point, 9 runs (spin-polarised): from 21 s (8 atoms, 2,240 k-points) to 4.4 min (32 atoms, 112 k-points, cell with vacuum) on 16 vCPUs, summing to 16 min.", "Together these used 9.0 vCPU-hours.", "These runs were for 5 cuts of its faces together."]}}